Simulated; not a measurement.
{"formula": "Ge5Si11", "space_group": "P1", "property": "point defect", "of": {"defect": "interstitial H"}, "method": {"name": "HSE06 supercell at one k-point, with the atoms held where r²SCAN left them after a search in PBEsol, and corrected for its size", "program": "VASP 6.6.1, with our DFT code for the band gap and the permittivities, and pydefect 0.10.1 for the correction", "known_error": "Hydrogen's levels were 0.09 eV from measured ones on average in eight semiconductors."}, "notes": ["Charges from +1 to −1 were calculated, in a supercell of 64 atoms whose images lie 10.3 Å apart. There, at one mean-value k-point, away from Γ, VASP relaxed 14 defect structures with PBEsol, and then, with r²SCAN, the best at each charge that the defect held. A relaxation stops, often at its first step in the second functional, once it is predicted to gain under 4 meV more in the first or 8 meV in the second, and that gain is counted. One that runs out of steps may have up to 50 meV left. The size correction (after Kumagai and Oba) uses a static permittivity of 12.6 to 12.7 by axis.", "Only its likeliest places were calculated, so a lower one may have been missed. Only the nearest neighbours are listed, so longer bonds may be left out."], "structure": {"cell": {"a": 6.746, "b": 10.303, "c": 10.304, "alpha": 81.78, "beta": 83.73, "gamma": 70.9}, "sites": [["Ge", "1a", 0, 0, 0], ["Ge", "1a", 0.0012, 0.2508, 0.2502], ["Ge", "1a", 0.0026, 0.8747, 0.3741], ["Ge", "1a", 0.3693, 0.6746, 0.7389], ["Ge", "1a", 0.3714, 0.4253, 0.4812], ["Ge", "1a", 0.3719, 0.0438, 0.6136], ["Ge", "1a", 0.4946, 0.4347, 0.6924], ["Ge", "1a", 0.5025, 0.1852, 0.4356], ["Ge", "1a", 0.8723, 0.7317, 0.5513], ["Ge", "1a", 0.8784, 0.3564, 0.674], ["Si", "1a", 0.0007, 0.6251, 0.1264], ["Si", "1a", 0.0001, 0.375, 0.8794], ["Si", "1a", 0.3711, 0.2931, 0.8656], ["Si", "1a", 0.3738, 0.547, 0.1103], ["Si", "1a", 0.3793, 0.17, 0.2312], ["Si", "1a", 0.3799, 0.7965, 0.3584], ["Si", "1a", 0.379, 0.9192, 0.9876], ["Si", "1a", 0.4967, 0.8105, 0.562], ["Si", "1a", 0.4994, 0.3132, 0.0637], ["Si", "1a", 0.4984, 0.0608, 0.8182], ["Si", "1a", 0.5018, 0.9369, 0.188], ["Si", "1a", 0.502, 0.5654, 0.3093], ["Si", "1a", 0.5016, 0.6868, 0.9424], ["Si", "1a", 0.8707, 0.2367, 0.0467], ["Si", "1a", 0.8692, 0.9836, 0.7971], ["Si", "1a", 0.8729, 0.8577, 0.1716], ["Si", "1a", 0.8732, 0.4874, 0.2966], ["Si", "1a", 0.874, 0.608, 0.9261], ["Si", "1a", 0.878, 0.1089, 0.4239], ["Si", "1a", 0.9922, 0.7503, 0.7564], ["Si", "1a", 0.9958, 0.4991, 0.4983], ["Si", "1a", 0.9956, 0.1209, 0.6269]], "relaxed_in": "r²SCAN", "starting_structure": "a calculated one from the Open Quantum Materials Database"}, "values": {"host_band_gap_eV": 1.08, "stable_charges": [1, -1], "transition_levels": [{"charges": "+1/-1", "above_valence_band_eV": 0.54, "below_conduction_band_eV": 0.54}]}, "ground_state": {"method": "r²SCAN", "program": "our DFT code", "energy_above_hull_meV_per_atom": 7, "magnetic_order": "none"}, "notes_on_the_results": {"notes": ["VASP then ran HSE06 on three of the defect's structures and on the perfect cell, with the atoms held. Those are the states that were stable in r²SCAN or might become so, and the hybrid hasn't tested any other charge. The valence-band top is the perfect cell's highest level, moved by r²SCAN's step from its k-point to the true top, and the gap of 1.1 eV is HSE06's by our DFT code.", "As the Fermi level rises through the gap, the defect's charge goes from +1 to −1. (+1/−1) lies 0.54 eV above the valence-band top and 0.54 eV below the conduction-band bottom. It takes more than one electron at once (negative U), and there the charge 0 lies 0.18 eV higher.", "Counting from the valence-band top, the study from r²SCAN's energies, in the same gap, has (+1/−1) at 0.53 eV.", "At a charge of +1, it has 1 Si at 1.55 Å and 1 Ge at 1.67 Å. At a charge of −1, it has 1 Si at 1.66 Å.", "The remaining notes are on the crystal's structure and ground state.", "At its size, the gap in r²SCAN is typically 20 to 40% too narrow, by our tests, and can be under half the real one."]}, "run_times": {"this_property": ["Our DFT code, r²SCAN single point (32 atoms, 18 k-points): 14 s on 16 vCPUs (AMD EPYC).", "Our DFT code, HSE06 single point with band energies (32 atoms, 16 k-points, bands at 7 k-points): 7.6 min on 32 vCPUs (AMD EPYC).", "Our DFT code, r²SCAN single point with band energies (32 atoms, 32 k-points, bands at 4 k-points): 20 s on 16 vCPUs (AMD EPYC).", "Our DFT code, r²SCAN DFPT Γ-point phonons, permittivity and Born charges with their ground state (32 atoms, 40 k-points, 105-point k-mesh for the density and further k-points of its own for the field's response): 24 min on 16 vCPUs (AMD EPYC).", "pydefect, finite-size charge corrections, 16 runs: 2 to 3 s each on 4 vCPUs (AMD EPYC), summing to 38 s.", "Its runs, timed or not, include those on the perfect crystal, and the semilocal search for the defect's structures."]}}